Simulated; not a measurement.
{"material": "amorphous SiO₂/largely crystalline HfO₂ with an oxide layer of 50% Tm and 50% Zr", "family": "dipole layers between amorphous silica and largely crystalline hafnia", "design": {"dopant": "Tm", "codopant": "Zr", "share": 50}, "added_cations_1e14_per_cm2": {"Tm": 3.63, "Zr": 3.63}, "method": "Learned potentials made this structure. NEP89 quenched the two films, and PET-MAD relaxed them, and then, with every mass set to 25 u, melted the middle of the stack at 5000 K, held it at 3200 K for 4.5 ps, cooled it to 1400 K in 9 ps and then to 100 K, and relaxed it. r²SCAN in our DFT code at 500 eV (PAW, Γ point, dipole correction) then relaxed it for up to 12 steps, towards 0.12 eV/Å. Atoms tagged 0 stayed where the potentials put them, and those tagged 2 moved as one body. The undoped stacks' and crystalline oxides' values were calculated beforehand in our DFT code, with the same PAW files. A threshold shift is the vacuum step of a blank, which is the same stack with a layer of HfO₂, less this stack's. The learned potential is poor for open 4f shells, so it melted Lu in place of Tm, and only the DFT relaxation tells the two apart. There Tm is trivalent, with its 4f electrons held in the core, so their levels are left out of the gap.", "check_against_measurements": "This method missed its check: for six elements, differences between mean shifts were 0.32 V off, where 0.25 was allowed and predicting no change gives 0.44. That supports a large change's direction, and not its size. The other quantities are unchecked. No measured shift was compared for Tm. No measured shift was compared for Zr.", "limits": "There is no silicon channel, gate metal or fixed charge, and the layer was put at the interface by hand. The potentials have no explicit long-range electrostatics. PET-MAD's energies favour large dipoles more than r²SCAN's do, so it probably exaggerates differences between layers. The slab's free faces can set its gap. The melt's height is fixed by an assumed volume for each oxide, which the added thickness mostly repeats.", "note": "This is one small glass. Its step scatters from glass to glass by 0.6 to 1.2 V, depending on the layer, so only the mean of many is a prediction. A state's shares are as our DFT code divides it among the atoms, and another division would give other shares.", "caution": "Some of these results are doubtful; see the notes after them.", "zero_of_the_shifts": "The blank only adds HfO₂ to HfO₂, which should shift nothing, yet its vacuum step lies 0.26 ± 0.05 V from that of the stack with no layer, for an unknown cause. So the zero of these shifts is unsure by about that much, and those from the blank were mostly more negative than the measured ones. This layer's mean shift is negative from the blank and positive from the stack with no layer, so the calculation doesn't show which way it moves a threshold.", "threshold_shift_of_all_cells_V": {"mean": -0.135, "standard_error": 0.071, "cells": 128, "mean_from_the_stack_with_no_layer": 0.13}, "r2SCAN": {"vacuum_step_hafnia_less_silica_eV": -0.834, "slab_gap_eV": 3.831, "highest_filled_state_shares": {"O": 0.94, "Si": 0.0, "Hf": 0.04, "Zr": 0.01, "Tm": 0.01}, "lowest_empty_state_shares": {"O": 0.39, "Si": 0.0, "Hf": 0.61, "Zr": 0.0, "Tm": 0.0}, "threshold_shift_V": -0.784, "largest_force_left_eV_per_angstrom": 0.117, "dopants": {"Tm": {"effective_coordination_number": 5.19, "oxygen_bond_angstrom": 2.224, "share_of_its_oxygens_on_Si": 0.4, "share_of_its_oxygens_on_Hf": 0.6}, "Zr": {"effective_coordination_number": 4.77, "oxygen_bond_angstrom": 2.041, "share_of_its_oxygens_on_Si": 0.59, "share_of_its_oxygens_on_Hf": 0.24}}, "Si_O_Si_bridges": 41, "oxygens_on_one_Si": 15, "O_O_bonds": 0}, "structure_from_the_learned_potentials": {"cell_angstrom": [10.5, 10.5, 30.0], "elements": "O O O O O O Si Si O Si Si O Si Si O O O Si O O O O O Si O Si O O O O O O Si O O Si Si Si O Si O O O O Si O O O Si O O Si Si Si O Si O O O Si O Si O O O Si O O O Si O O O Hf O Hf O O Hf O O O O O Hf Hf O O O O O O Hf O Hf O O O O Hf O O O O O O Hf Hf Hf Hf O O Hf O O O Hf Hf O O O Hf O O O Hf Hf Hf O Hf O O O Hf Hf O O Hf O O O O O Hf Zr O Tm O O O Zr O O Tm O O Zr O O Zr O O O Tm O Tm", "tags": "0100101101011100000011111000011001011101100101010000111000100011111111112112211222121222121121121111222111121211222221222121222221211211121121111111111111111111111111", "positions_angstrom": [[6.141, 8.973, 7.762], [10.216, 3.336, 11.895], [9.391, 1.949, 9.522], [10.166, 5.298, 6.716], [0.818, 7.698, 10.313], [6.963, 2.756, 8.875], [8.332, 3.188, 9.583], [9.638, 6.184, 16.694], [1.742, 6.793, 5.944], [4.677, 8.78, 10.903], [8.683, 5.002, 7.322], [8.519, 0.242, 11.543], [0.757, 3.863, 15.431], [2.597, 8.643, 13.249], [5.403, 3.307, 6.917], [3.148, 7.397, 8.121], [1.824, 9.548, 8.445], [3.17, 6.574, 6.716], [3.683, 3.306, 8.895], [4.172, 9.455, 9.511], [4.81, 9.573, 15.248], [8.431, 5.086, 12.966], [9.16, 7.308, 11.899], [3.706, 3.374, 10.583], [4.661, 7.168, 10.67], [0.199, 6.823, 6.466], [8.494, 9.266, 7.038], [4.538, 7.1, 5.988], [6.724, 8.22, 5.467], [6.216, 9.128, 11.388], [0.739, 2.524, 16.503], [7.877, 6.436, 7.101], [0.592, 8.653, 9.032], [2.243, 3.705, 11.229], [10.077, 9.801, 9.516], [9.009, 0.397, 9.998], [0.309, 7.227, 11.775], [7.241, 10.037, 12.329], [7.638, 0.006, 9.276], [7.806, 6.44, 12.235], [0.326, 5.406, 15.911], [3.407, 5.007, 6.968], [8.854, 4.558, 8.896], [0.792, 5.719, 12.04], [5.357, 8.448, 6.405], [4.601, 3.089, 17.811], [4.016, 9.436, 6.747], [3.54, 1.172, 15.983], [8.147, 7.855, 6.256], [7.968, 3.675, 6.637], [6.979, 1.038, 6.929], [7.304, 10.127, 7.75], [3.327, 10.098, 15.619], [5.475, 5.82, 10.356], [6.876, 8.176, 16.051], [4.506, 4.257, 7.883], [0.11, 7.644, 7.868], [5.345, 5.358, 8.797], [7.014, 6.05, 10.852], [3.329, 9.028, 8.196], [9.567, 7.525, 5.488], [6.842, 2.643, 7.265], [7.764, 3.394, 11.088], [7.869, 2.666, 13.392], [3.55, 9.156, 12.013], [8.723, 3.574, 12.401], [4.778, 4.56, 11.143], [3.462, 7.467, 13.942], [6.685, 6.886, 13.304], [1.093, 4.15, 12.291], [1.088, 8.206, 12.808], [2.362, 9.843, 14.33], [10.423, 3.641, 24.531], [3.605, 9.235, 18.851], [0.394, 2.376, 20.517], [10.421, 10.331, 23.006], [5.172, 9.213, 22.719], [6.509, 5.214, 20.843], [5.55, 7.037, 20.433], [5.171, 6.491, 22.519], [5.172, 3.961, 22.709], [6.92, 3.642, 24.529], [9.12, 1.427, 18.575], [8.671, 9.216, 22.713], [5.266, 1.015, 20.363], [6.922, 5.08, 23.0], [10.424, 6.447, 24.471], [10.419, 1.198, 24.483], [6.419, 2.596, 20.02], [1.671, 9.211, 22.714], [0.434, 5.257, 20.782], [3.411, 5.098, 20.884], [1.671, 7.739, 24.103], [3.453, 10.432, 20.81], [4.998, 3.98, 19.739], [8.672, 3.966, 22.717], [8.053, 5.785, 16.399], [2.441, 4.093, 15.976], [9.866, 5.966, 18.266], [6.423, 6.83, 17.449], [5.179, 1.24, 22.522], [8.672, 6.493, 22.517], [3.419, 8.887, 24.533], [7.191, 0.27, 20.757], [3.585, 7.821, 20.467], [5.242, 8.143, 18.512], [1.829, 3.778, 20.42], [1.672, 2.492, 24.108], [8.945, 5.778, 20.005], [5.171, 7.74, 24.106], [1.943, 1.039, 18.523], [8.716, 3.876, 19.896], [10.424, 5.078, 23.0], [3.422, 6.444, 24.475], [1.676, 6.488, 22.517], [10.42, 8.888, 24.53], [3.422, 10.325, 23.005], [8.586, 9.043, 20.229], [6.921, 6.448, 24.474], [6.922, 8.889, 24.532], [8.673, 1.246, 22.522], [1.482, 0.602, 20.36], [1.674, 3.959, 22.713], [10.047, 7.633, 20.489], [3.423, 3.638, 24.53], [3.423, 5.077, 23.0], [8.671, 7.743, 24.102], [5.173, 2.494, 24.104], [3.424, 1.196, 24.474], [8.697, 2.005, 20.355], [1.668, 1.239, 22.525], [6.874, 8.287, 21.054], [5.024, 5.654, 18.608], [6.922, 10.331, 23.007], [2.653, 2.493, 17.296], [10.105, 10.424, 20.891], [2.02, 6.997, 18.382], [8.672, 2.493, 24.108], [1.522, 9.178, 19.539], [2.72, 9.306, 16.934], [6.926, 1.199, 24.482], [8.974, 9.191, 18.357], [6.186, 0.611, 12.91], [1.598, 7.189, 20.325], [9.201, 1.769, 16.644], [4.973, 6.336, 16.016], [0.451, 9.035, 17.548], [1.291, 3.822, 13.837], [9.826, 7.737, 16.199], [7.497, 6.878, 19.117], [5.835, 2.466, 12.746], [3.64, 2.538, 20.418], [7.901, 9.292, 13.594], [5.732, 1.633, 16.522], [7.558, 0.498, 16.035], [7.43, 2.903, 16.785], [5.359, 7.714, 14.617], [9.562, 3.401, 15.181], [2.247, 4.127, 18.569], [8.468, 9.333, 15.529], [4.892, 0.313, 18.542], [4.361, 2.13, 11.35], [10.112, 10.429, 16.112], [7.559, 4.096, 15.134], [5.583, 2.975, 14.602], [3.174, 5.639, 17.222]]}, "structure_after_r2SCAN": {"cell_angstrom": [10.5, 10.5, 30.0], "elements": "O O O O O O Si Si O Si Si O Si Si O O O Si O O O O O Si O Si O O O O O O Si O O Si Si Si O Si O O O O Si O O O Si O O Si Si Si O Si O O O Si O Si O O O Si O O O Si O O O Hf O Hf O O Hf O O O O O Hf Hf O O O O O O Hf O Hf O O O O Hf O O O O O O Hf Hf Hf Hf O O Hf O O O Hf Hf O O O Hf O O O Hf Hf Hf O Hf O O O Hf Hf O O Hf O O O O O Hf Zr O Tm O O O Zr O O Tm O O Zr O O Zr O O O Tm O Tm", "tags": "0100101101011100000011111000011001011101100101010000111000100011111111112112211222121222121121121111222111121211222221222121222221211211121121111111111111111111111111", "positions_angstrom": [[6.141, 8.973, 7.762], [10.305, 3.308, 11.853], [9.391, 1.949, 9.522], [10.166, 5.298, 6.716], [0.909, 7.733, 10.308], [6.963, 2.756, 8.875], [8.336, 3.184, 9.582], [9.92, 6.327, 16.566], [1.742, 6.793, 5.944], [4.722, 8.797, 10.894], [8.683, 5.002, 7.322], [8.543, 0.278, 11.537], [0.97, 3.986, 15.319], [2.718, 8.642, 13.276], [5.403, 3.307, 6.917], [3.148, 7.397, 8.121], [1.824, 9.548, 8.445], [3.17, 6.574, 6.716], [3.683, 3.306, 8.895], [4.172, 9.455, 9.511], [5.022, 9.684, 15.122], [8.562, 5.084, 12.868], [9.272, 7.318, 11.846], [3.784, 3.364, 10.574], [4.744, 7.19, 10.656], [0.199, 6.823, 6.466], [8.494, 9.266, 7.038], [4.538, 7.1, 5.988], [6.724, 8.22, 5.467], [6.249, 9.178, 11.389], [0.976, 2.67, 16.4], [7.877, 6.436, 7.101], [0.592, 8.653, 9.032], [2.305, 3.662, 11.155], [10.077, 9.801, 9.516], [9.016, 0.401, 9.994], [0.423, 7.223, 11.765], [7.281, 10.072, 12.336], [7.638, 0.006, 9.276], [7.927, 6.432, 12.152], [0.556, 5.554, 15.719], [3.407, 5.007, 6.968], [8.854, 4.558, 8.896], [0.873, 5.696, 11.94], [5.357, 8.448, 6.405], [4.848, 3.275, 17.675], [4.016, 9.436, 6.747], [3.769, 1.292, 15.862], [8.147, 7.855, 6.256], [7.968, 3.675, 6.637], [6.979, 1.038, 6.929], [7.304, 10.127, 7.75], [3.553, 10.216, 15.517], [5.532, 5.83, 10.347], [7.101, 8.309, 15.958], [4.506, 4.257, 7.883], [0.11, 7.644, 7.868], [5.345, 5.358, 8.797], [7.094, 6.047, 10.788], [3.329, 9.028, 8.196], [9.567, 7.525, 5.488], [6.842, 2.643, 7.265], [7.809, 3.368, 11.1], [7.984, 2.683, 13.419], [3.6, 9.158, 11.997], [8.824, 3.543, 12.384], [4.82, 4.584, 11.134], [3.639, 7.526, 13.998], [6.822, 6.857, 13.235], [1.183, 4.135, 12.212], [1.219, 8.141, 12.843], [2.508, 9.9, 14.301], [10.815, 3.868, 24.409], [3.957, 9.416, 18.752], [0.772, 2.567, 20.41], [10.813, 10.558, 22.884], [5.564, 9.44, 22.596], [6.885, 5.412, 20.726], [5.908, 7.225, 20.32], [5.563, 6.718, 22.397], [5.564, 4.188, 22.587], [7.311, 3.869, 24.406], [9.483, 1.605, 18.453], [9.063, 9.443, 22.591], [5.648, 1.204, 20.249], [7.313, 5.307, 22.877], [10.816, 6.674, 24.349], [10.811, 1.425, 24.36], [6.763, 2.784, 19.843], [2.062, 9.438, 22.592], [0.798, 5.466, 20.672], [3.776, 5.312, 20.76], [2.062, 7.966, 23.98], [3.841, 10.639, 20.683], [5.342, 4.16, 19.618], [9.064, 4.193, 22.595], [8.338, 5.924, 16.304], [2.66, 4.254, 15.843], [10.2, 6.107, 18.128], [6.73, 6.963, 17.358], [5.571, 1.467, 22.4], [9.063, 6.72, 22.394], [3.81, 9.114, 24.411], [7.568, 0.477, 20.648], [3.946, 8.028, 20.357], [5.58, 8.325, 18.387], [2.185, 3.981, 20.312], [2.063, 2.719, 23.985], [9.294, 5.962, 19.877], [5.563, 7.967, 23.983], [2.29, 1.207, 18.402], [9.102, 4.056, 19.803], [10.816, 5.305, 22.877], [3.814, 6.672, 24.353], [2.068, 6.715, 22.395], [10.812, 9.115, 24.408], [3.813, 10.552, 22.882], [8.932, 9.246, 20.106], [7.313, 6.675, 24.352], [7.314, 9.116, 24.409], [9.064, 1.473, 22.4], [1.858, 0.791, 20.24], [2.065, 4.186, 22.591], [10.398, 7.833, 20.316], [3.815, 3.866, 24.408], [3.814, 5.304, 22.878], [9.062, 7.97, 23.979], [5.565, 2.721, 23.982], [3.816, 1.424, 24.352], [9.101, 2.188, 20.232], [2.059, 1.466, 22.402], [7.244, 8.469, 20.928], [5.348, 5.829, 18.505], [7.314, 10.558, 22.884], [2.914, 2.662, 17.151], [10.472, 10.63, 20.759], [2.343, 7.153, 18.284], [9.064, 2.72, 23.986], [1.885, 9.364, 19.434], [3.013, 9.45, 16.867], [7.318, 1.426, 24.36], [9.245, 9.372, 18.22], [6.259, 0.657, 12.943], [1.957, 7.386, 20.216], [9.45, 1.909, 16.516], [5.328, 6.373, 15.898], [0.744, 9.192, 17.456], [1.483, 3.83, 13.739], [10.097, 7.885, 16.097], [7.836, 7.036, 18.987], [5.939, 2.516, 12.749], [3.997, 2.744, 20.312], [7.956, 9.29, 13.563], [5.976, 1.714, 16.48], [7.805, 0.608, 15.964], [7.664, 3.015, 16.692], [5.598, 7.812, 14.544], [9.76, 3.545, 15.08], [2.544, 4.292, 18.45], [8.707, 9.454, 15.47], [5.264, 0.5, 18.418], [4.483, 2.141, 11.324], [10.359, 10.561, 15.992], [7.703, 4.247, 15.073], [5.727, 3.122, 14.567], [3.476, 5.773, 17.098]]}, "notes_on_the_results": {"known_limit": "Where our DFT code holds a lanthanide's 4f shell in the core, it uses pslibrary's PAW files with an added f projector. That projector was set by agreement with VASP, so a repeat in VASP isn't wholly independent. "}, "run_times": ["melt and quench of 2 cells with the learned potential PET-MAD, 64 runs (166 atoms): 2,627 to 6,850 s each on 4 vCPUs (AMD EPYC, Intel Xeon).", "r²SCAN relaxation in our DFT code, 128 runs (166 atoms): 137 to 1,995 s each on 16 vCPUs (AMD EPYC, Intel Xeon).", "HSE06 single point in our DFT code, 4 runs (166 atoms): 693 to 1,357 s each on 16 vCPUs (AMD EPYC, Intel Xeon)."]}